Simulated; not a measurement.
{"formula": "SmNi2P2", "space_group": "I4/mmm", "property": "Bader charges", "method": {"name": "r²SCAN, with Bader's analysis of the density", "program": "our DFT code", "known_error": "In our tests on ten compounds of lanthanides with 4f in the core, our DFT code's charge on the lanthanide was 0.03 to 0.08 e higher than VASP's, and no other element's differed by more."}, "notes": ["A Bader charge is not an oxidation state: in a salt it's usually smaller, and in an alloy it also counts how the atoms share the space.", "Our own script averages the atoms' charges, and gives any maximum of the density on a bond between two like atoms of a non-metal or metalloid to those atoms.", "Electrons between the atoms, as in an electride, count as an atom's unless the density has a maximum there.", "The remaining notes are on the crystal's structure and ground state.", "Sm is calculated as trivalent, with its 4f electrons held in the core, so their moment and levels are left out. Its PAW file is pslibrary's, regenerated with an added f projector that was set by agreement with VASP."], "values": {"mean_charges_e": {"Sm": 1.59, "Ni": -0.02, "P": -0.77}, "mean_basin_volumes_Å3": {"Sm": 16.4, "Ni": 11.4, "P": 16.3}}, "structure": {"cell": {"a": 3.908, "c": 9.408}, "sites": [["Sm", "2a", 0, 0, 0], ["Ni", "4d", 0, 0.5, 0.25], ["P", "4e", 0, 0, 0.3728]], "relaxed_in": "r²SCAN", "starting_structure": "a calculated one from the Materials Project"}, "ground_state": {"method": "r²SCAN", "program": "our DFT code", "energy_above_hull_meV_per_atom": 0, "magnetic_order_without_4f_moments": "none"}, "run_times": {"this_property": ["Our DFT code, r²SCAN single point with Bader charges (5 atoms, 1,200 k-points): 12 s on 4 vCPUs (AMD EPYC)."]}}